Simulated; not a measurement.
{"formula": "Li2CuSb", "space_group": "F-43m", "property": "Pockels effect", "method": {"name": "r²SCAN perturbation theory for χ⁽²⁾, the Raman tensors, the Born charges and the vibrations at Γ, in a clamped cell at 0 K and at low optical frequency", "program": "The DFT code, with our own scripts for combining those by Veithen, Gonze and Ghosez's formula", "known_error": "In our tests on three crystals whose gaps in r²SCAN are under 1.5 eV, CdSe's r was 0.9 times the measured one, GaAs's 1.4 times, and CuCl's had the wrong sign."}, "notes": ["r is in Voigt's notation, with x, y and z along a, b and c. Symmetry gives the entries that aren't listed, and all change sign in the inverted crystal.", "Each largest value is over all polarisations of the light and directions of the field. The field's sense, which isn't given, is the one that makes r positive, and its parts' signs follow that.", "A field E changes the refractive index n by −n³rE/2.", "Copper's filled 3d levels lie too high in r²SCAN, which often makes the gap far too narrow, so the electrons' response may be several times too large.", "A direction in square brackets is a lattice vector's.", "The values leave out spin–orbit coupling.", "The remaining notes are on the crystal's structure and ground state.", "A real form can lie above another if it is made at high pressure or temperature. DFT can also misrank two forms, as r²SCAN puts rutile above anatase, and hcp Co above bcc.", "With spin–orbit coupling a gap in r²SCAN is usually too narrow, so it needn't be nearer the real one than the gap without."], "caution": "The crystal's structure or ground state is in some doubt; see the notes after the results.", "values": {"largest_r_pm_per_V": 4.16, "largest_n3r_pm_per_V": 233, "largest_n3r_over_the_permittivity_along_the_field_pm_per_V": 10.5, "of_the_largest_r": {"light_polarised": "along [111]", "field": "along [111]", "electrons_part_pm_per_V": 3.0, "ions_part_pm_per_V": 1.16, "clamped_permittivity_along_the_field": 22.1, "vibrations_that_give_most": [{"frequency_cm-1": 126, "part_pm_per_V": 0.62, "kinetic_energy": "66% on Cu and 32% on Sb"}, {"frequency_cm-1": 242, "part_pm_per_V": 0.42, "kinetic_energy": "94% on Li"}]}, "r_pm_per_V": {"r41": -3.6}, "electrons_parts_pm_per_V": {"r41": -2.6}, "ions_parts_pm_per_V": {"r41": -1.0}, "refractive_index": 3.826}, "structure": {"cell": {"a": 6.298}, "sites": [["Li", "4a", 0, 0, 0], ["Li", "4c", 0.25, 0.25, 0.25], ["Cu", "4b", 0.5, 0.5, 0.5], ["Sb", "4d", 0.75, 0.75, 0.75]], "relaxed_in": "r²SCAN", "starting_structure": "a calculated one from the Materials Project"}, "ground_state": {"method": "r²SCAN", "program": "dft", "energy_above_hull_meV_per_atom": 33, "magnetic_order": "none"}, "notes_on_the_results": {"notes": ["The electrons' response keeps r²SCAN's own gap, which is about 0.9 eV on its k-mesh, though a mesh can miss the band edges. The cell is clamped, as above its acoustic resonances, so the part that a piezoelectric strain adds is left out.", "The product n³r is largest for about the same light and field as r.", "The ratio of n³r to the clamped permittivity along the field is largest for about the same light and field as r.", "The remaining notes are on the crystal's structure and ground state.", "Another structure of this formula, one built by analogy with a form of Li₂CuAs, in space group P6_3/mmc, lies 7 meV per atom below the crystal.", "Without spin–orbit coupling, a narrow gap in r²SCAN of a compound of Sb, Te, Hg or Tl can be too wide as well as too narrow."]}, "run_times": {"this_property": ["r²SCAN DFPT Raman tensors and χ⁽²⁾ with their ground state (4 atoms, 5×5×5 k-mesh, 12×12×12 k-mesh for the density and further k-points of its own for the field's response): 43 s on 16 vCPUs (AMD EPYC).", "r²SCAN DFPT Γ-point phonons, permittivity and Born charges with their ground state (4 atoms, 7×7×7 k-mesh, 10×10×10 k-mesh for the density and further k-points of its own for the field's response): 34 s on 4 vCPUs (AMD EPYC).", "Together these used 14 vCPU-minutes."]}}